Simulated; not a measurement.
{"series": "A metal's adatom takes a ligand from the terrace and desorbs (the metal and its face: Ru on Ru(10-10); the element that it takes: Cl; the atoms of that element that it already has: 1; the atoms of that element on the cell's terrace: 1)", "what_changes": "its other ligands, which are O atoms", "about": "These values are gathered from the members' own records, and the series may have further members that aren't given here. A pair of members is compared in the methods that have both. The methods disagree on it if two put it in opposite orders, each by more than any stated margin, and it's otherwise too close to tell if one is within that margin. Signs are counted likewise. A percentage is null where the mean size is within the margin. Agreement between methods doesn't show that they're right.", "quantities": [{"quantity": "the barrier to the ligand's uptake, from the lowest earlier minimum, in eV", "methods_and_checks": ["Plane-wave PAW DFT on slabs in the DFT code, with no zero-point terms. A learned potential proposed the structures, r²SCAN+rVV10 converged them, and any other method is a single point on those. This sort of step hasn't been checked against measurements. In a related check of 14 measured bonds of H, O, Cl and I atoms to metals, r²SCAN+rVV10 overbound by a mean 12% (28% in the four with a halogen), where RPBE erred by 5%. The methods' agreement is therefore also counted without them. Each member's path starts from just one arrangement. So a difference of several tenths of an eV, or as much as a barrier itself, may only reflect the side from which the ligand comes, or a missed path."], "members": [{"member": "0", "note": "Its own record lists a doubt. The barrier's saddle is that of the approach across the terrace, with the new bond's atoms still 3.4 Å apart. Its path ends 0.34 eV above the lowest adsorbed product found.", "r²SCAN+rVV10": 0.45, "rev-vdW-DF2": 0.45, "RPBE": 0.41}, {"member": "1", "note": "Its own record lists a doubt.", "r²SCAN+rVV10": 0.45, "rev-vdW-DF2": 0.45, "RPBE": 0.43}, {"member": "2", "note": "Its own record lists a doubt.", "r²SCAN+rVV10": 0.55, "rev-vdW-DF2": 0.56, "RPBE": 0.53}], "agreement": {"margin": 0.03, "rev-vdW-DF2 against r²SCAN+rVV10": {"on_each_member's_sign": {"agree": 3, "disagree": 0}, "on_each_pair's_order": {"agree": 2, "disagree": 0, "too_close_to_tell": 1}, "mean_difference": 0.00333, "mean_absolute_difference_as_percent_of_the_mean_size": 0.7, "mean_absolute_difference_in_changes_between_members_as_percent_of_their_mean_size": 10.0}, "RPBE against r²SCAN+rVV10": {"on_each_member's_sign": {"agree": 3, "disagree": 0}, "on_each_pair's_order": {"agree": 2, "disagree": 0, "too_close_to_tell": 1}, "mean_difference": -0.0267, "mean_absolute_difference_as_percent_of_the_mean_size": 5.5, "mean_absolute_difference_in_changes_between_members_as_percent_of_their_mean_size": 20.0}}}, {"quantity": "the reaction energy of the ligand's uptake, to the lowest adsorbed product found, in eV", "methods_and_checks": ["Plane-wave PAW DFT on slabs in the DFT code, with no zero-point terms. A learned potential proposed the structures, r²SCAN+rVV10 converged them, and any other method is a single point on those. This sort of step hasn't been checked against measurements. In a related check of 14 measured bonds of H, O, Cl and I atoms to metals, r²SCAN+rVV10 overbound by a mean 12% (28% in the four with a halogen), where RPBE erred by 5%. The methods' agreement is therefore also counted without them."], "members": [{"member": "0", "note": "Its own record lists a doubt.", "r²SCAN+rVV10": -0.05, "rev-vdW-DF2": -0.02, "RPBE": 0.06}, {"member": "1", "note": "Its own record lists a doubt.", "r²SCAN+rVV10": 0.35, "rev-vdW-DF2": 0.37, "RPBE": 0.42}, {"member": "2", "note": "Its own record lists a doubt.", "r²SCAN+rVV10": 0.28, "rev-vdW-DF2": 0.33, "RPBE": 0.51}], "agreement": {"margin": 0.03, "rev-vdW-DF2 against r²SCAN+rVV10": {"on_each_member's_sign": {"agree": 2, "disagree": 0, "too_close_to_tell": 1}, "on_each_pair's_order": {"agree": 3, "disagree": 0}, "mean_difference": 0.0333, "mean_absolute_difference_as_percent_of_the_mean_size": 14.7, "mean_absolute_difference_in_changes_between_members_as_percent_of_their_mean_size": 7.5}, "RPBE against r²SCAN+rVV10": {"on_each_member's_sign": {"agree": 2, "disagree": 1}, "on_each_pair's_order": {"agree": 2, "disagree": 1}, "mean_difference": 0.137, "mean_absolute_difference_as_percent_of_the_mean_size": 60.3, "mean_absolute_difference_in_changes_between_members_as_percent_of_their_mean_size": 40.0}}}, {"quantity": "the desorption energy of the lowest adsorbed product found, in eV", "methods_and_checks": ["Plane-wave PAW DFT on slabs in the DFT code, with no zero-point terms. A learned potential proposed the structures, r²SCAN+rVV10 converged them, and any other method is a single point on those. This sort of step hasn't been checked against measurements. In a related check of 14 measured bonds of H, O, Cl and I atoms to metals, r²SCAN+rVV10 overbound by a mean 12% (28% in the four with a halogen), where RPBE erred by 5%. The methods' agreement is therefore also counted without them."], "members": [{"member": "0", "note": "Its own record lists a doubt.", "r²SCAN+rVV10": 6.07, "rev-vdW-DF2": 6.38, "RPBE": 4.61}, {"member": "1", "note": "Its own record lists a doubt.", "r²SCAN+rVV10": 6.92, "rev-vdW-DF2": 6.65, "RPBE": 4.83}, {"member": "2", "note": "Its own record lists a doubt.", "r²SCAN+rVV10": 7.92, "rev-vdW-DF2": 7.34, "RPBE": 5.23}], "agreement": {"margin": 0.03, "all methods but RPBE": {"on_each_member's_sign": {"agree": 3, "disagree": 0}, "on_each_pair's_order": {"agree": 3, "disagree": 0}}, "all methods": {"on_each_member's_sign": {"agree": 3, "disagree": 0}, "on_each_pair's_order": {"agree": 3, "disagree": 0}}, "rev-vdW-DF2 against r²SCAN+rVV10": {"on_each_member's_sign": {"agree": 3, "disagree": 0}, "on_each_pair's_order": {"agree": 3, "disagree": 0}, "mean_difference": -0.18, "mean_absolute_difference_as_percent_of_the_mean_size": 5.5, "mean_absolute_difference_in_changes_between_members_as_percent_of_their_mean_size": 48.1}, "RPBE against r²SCAN+rVV10": {"on_each_member's_sign": {"agree": 3, "disagree": 0}, "on_each_pair's_order": {"agree": 3, "disagree": 0}, "mean_difference": -2.08, "mean_absolute_difference_as_percent_of_the_mean_size": 29.8, "mean_absolute_difference_in_changes_between_members_as_percent_of_their_mean_size": 66.5}}}, {"quantity": "the reaction energy, to the product in the gas, in eV", "methods_and_checks": ["Plane-wave PAW DFT on slabs in the DFT code, with no zero-point terms. A learned potential proposed the structures, r²SCAN+rVV10 converged them, and any other method is a single point on those. This sort of step hasn't been checked against measurements. In a related check of 14 measured bonds of H, O, Cl and I atoms to metals, r²SCAN+rVV10 overbound by a mean 12% (28% in the four with a halogen), where RPBE erred by 5%. The methods' agreement is therefore also counted without them."], "members": [{"member": "0", "note": "Its own record lists a doubt.", "r²SCAN+rVV10": 6.02, "rev-vdW-DF2": 6.36, "RPBE": 4.67}, {"member": "1", "note": "Its own record lists a doubt.", "r²SCAN+rVV10": 7.27, "rev-vdW-DF2": 7.01, "RPBE": 5.25}, {"member": "2", "note": "Its own record lists a doubt.", "r²SCAN+rVV10": 8.2, "rev-vdW-DF2": 7.67, "RPBE": 5.73}], "agreement": {"margin": 0.03, "rev-vdW-DF2 against r²SCAN+rVV10": {"on_each_member's_sign": {"agree": 3, "disagree": 0}, "on_each_pair's_order": {"agree": 3, "disagree": 0}, "mean_difference": -0.15, "mean_absolute_difference_as_percent_of_the_mean_size": 5.3, "mean_absolute_difference_in_changes_between_members_as_percent_of_their_mean_size": 39.9}, "RPBE against r²SCAN+rVV10": {"on_each_member's_sign": {"agree": 3, "disagree": 0}, "on_each_pair's_order": {"agree": 3, "disagree": 0}, "mean_difference": -1.95, "mean_absolute_difference_as_percent_of_the_mean_size": 27.2, "mean_absolute_difference_in_changes_between_members_as_percent_of_their_mean_size": 51.4}}}]}